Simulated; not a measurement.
{"formula": "Mg48Si34O85(OH)62", "space_group": "Pm", "property": "the elastic constants, and the bulk, shear and Young's moduli, in a hybrid", "method": {"name": "small strains in a hybrid, starting from the crystal as relaxed in PBE0", "program": "dft", "run_in": "PBE0", "in_general": "The crystal is strained slightly along each independent direction, in the hybrid that relaxed it and its own magnetic order. Each cell's atoms are relaxed on a coarse k-mesh, and r²SCAN's change of stress on a fine one corrects for that, except in a magnetic or correlated insulator, or where a strain nearly closes r²SCAN's gap. The moduli are Hill's means at 0 K. The DFT code relaxes the crystal and each strained cell's atoms, and gives the stresses. Our own scripts combine them and fit the constants."}, "values": {"bulk_modulus_in_GPa": null, "shear_modulus_in_GPa": null, "Young's_modulus_in_GPa": null}, "structure": {"cell": {"a": 7.347, "b": 9.245, "c": 43.458, "beta": 91.3}, "sites": [["Mg", "1a", 0, 0, 0], ["Mg", "1a", -0.0013, 0, 0.2496], ["Mg", "1a", 0.0216, 0, 0.1245], ["Mg", "1a", 0.8399, 0, 0.6264], ["Mg", "1a", 0.8457, 0, 0.5019], ["Mg", "1a", 0.8712, 0, 0.7506], ["Mg", "1a", 0.9142, 0, 0.3767], ["Mg", "1a", 0.9387, 0, 0.8752], ["Mg", "1b", 0.0167, 0.5, 0.0622], ["Mg", "1b", 0.0162, 0.5, 0.1869], ["Mg", "1b", 0.8381, 0.5, 0.5642], ["Mg", "1b", 0.8501, 0.5, 0.6885], ["Mg", "1b", 0.8649, 0.5, 0.4394], ["Mg", "1b", 0.901, 0.5, 0.813], ["Mg", "1b", 0.951, 0.5, 0.3122], ["Mg", "1b", 0.974, 0.5, 0.9375], ["Mg", "2c", -0.0092, 0.3341, 0.2499], ["Mg", "2c", 0.003, 0.3345, 1.0003], ["Mg", "2c", 0.0165, 0.1657, 0.0626], ["Mg", "2c", 0.0132, 0.1658, 0.1873], ["Mg", "2c", 0.0201, 0.3342, 0.1249], ["Mg", "2c", 0.8405, 0.3343, 0.626], ["Mg", "2c", 0.84, 0.1658, 0.5638], ["Mg", "2c", 0.8498, 0.1657, 0.6882], ["Mg", "2c", 0.849, 0.3342, 0.5015], ["Mg", "2c", 0.8678, 0.3346, 0.7503], ["Mg", "2c", 0.873, 0.1659, 0.4391], ["Mg", "2c", 0.9028, 0.1664, 0.8123], ["Mg", "2c", 0.9056, 0.3341, 0.376], ["Mg", "2c", 0.9389, 0.3351, 0.8752], ["Mg", "2c", 0.9595, 0.1659, 0.3129], ["Mg", "2c", 0.9722, 0.1663, 0.9382], ["H", "1a", 0.1203, 0, 0.5456], ["H", "1a", 0.1252, 0, 0.6675], ["H", "1a", 0.1635, 0, 0.4243], ["H", "1a", 0.1701, 0, 0.7896], ["H", "1a", 0.2194, 0, 0.9147], ["H", "1a", 0.2357, 0, 0.2942], ["H", "1a", 0.273, 0, 0.0393], ["H", "1a", 0.2784, 0, 0.1662], ["H", "1a", 0.5777, 0, 0.5857], ["H", "1a", 0.5952, 0, 0.7118], ["H", "1a", 0.6021, 0, 0.4579], ["H", "1a", 0.6567, 0, 0.8359], ["H", "1a", 0.6832, 0, 0.3322], ["H", "1a", 0.7037, 0, 0.9604], ["H", "1a", 0.7307, 0, 0.2043], ["H", "1a", 0.7396, 0, 0.0825], ["H", "1b", 0.1184, 0.5, 0.6065], ["H", "1b", 0.132, 0.5, 0.4847], ["H", "1b", 0.1403, 0.5, 0.7284], ["H", "1b", 0.2008, 0.5, 0.8531], ["H", "1b", 0.182, 0.5, 0.3568], ["H", "1b", 0.2547, 0.5, 0.9761], ["H", "1b", 0.2612, 0.5, 0.2308], ["H", "1b", 0.2812, 0.5, 0.1027], ["H", "1b", 0.5817, 0.5, 0.6487], ["H", "1b", 0.583, 0.5, 0.5224], ["H", "1b", 0.6177, 0.5, 0.7749], ["H", "1b", 0.6289, 0.5, 0.3946], ["H", "1b", 0.6763, 0.5, 0.8971], ["H", "1b", 0.7008, 0.5, 0.2648], ["H", "1b", 0.7292, 0.5, 0.0216], ["H", "1b", 0.7405, 0.5, 0.1435], ["H", "2c", 0.2214, 0.3256, 0.915], ["H", "2c", 0.2247, 0.3292, 0.2951], ["H", "2c", 0.2539, 0.1711, 0.9784], ["H", "2c", 0.2741, 0.3264, 0.0419], ["H", "2c", 0.2624, 0.1778, 0.2306], ["H", "2c", 0.2783, 0.3242, 0.1674], ["H", "2c", 0.2814, 0.1747, 0.1047], ["H", "2c", 0.5832, 0.176, 0.5213], ["H", "2c", 0.5776, 0.3249, 0.5839], ["H", "2c", 0.5813, 0.1741, 0.6464], ["H", "2c", 0.5939, 0.3269, 0.7091], ["H", "2c", 0.6009, 0.3221, 0.4582], ["H", "2c", 0.6186, 0.1706, 0.7726], ["H", "2c", 0.6402, 0.1706, 0.3937], ["H", "2c", 0.6551, 0.3255, 0.836], ["Si", "2c", 0.2169, 0.1658, 0.6069], ["Si", "2c", 0.2187, 0.3344, 0.5466], ["Si", "2c", 0.2235, 0.3342, 0.6672], ["Si", "2c", 0.2299, 0.1652, 0.4866], ["Si", "2c", 0.2388, 0.1655, 0.7275], ["Si", "2c", 0.2517, 0.3357, 0.4269], ["Si", "2c", 0.263, 0.3354, 0.7873], ["Si", "2c", 0.306, 0.1643, 0.8468], ["Si", "2c", 0.2992, 0.1665, 0.3675], ["Si", "2c", 0.5705, 0.1643, 0.903], ["Si", "2c", 0.5658, 0.3335, 0.3217], ["Si", "2c", 0.61, 0.3355, 0.9625], ["Si", "2c", 0.6122, 0.1643, 0.2623], ["Si", "2c", 0.6303, 0.1654, 0.0223], ["Si", "2c", 0.6326, 0.3348, 0.2026], ["Si", "2c", 0.6411, 0.3344, 0.0824], ["Si", "2c", 0.642, 0.1656, 0.1426], ["O", "1a", -0.0095, 0, 0.5443], ["O", "1a", -0.0047, 0, 0.6674], ["O", "1a", 0.0346, 0, 0.4208], ["O", "1a", 0.0403, 0, 0.7905], ["O", "1a", 0.0888, 0, 0.9149], ["O", "1a", 0.1056, 0, 0.2945], ["O", "1a", 0.1431, 0, 0.0409], ["O", "1a", 0.1483, 0, 0.1671], ["O", "1a", 0.2978, 0, 0.6051], ["O", "1a", 0.3116, 0, 0.4852], ["O", "1a", 0.3189, 0, 0.7248], ["O", "1a", 0.3729, 0, 0.8385], ["O", "1a", 0.37, 0, 0.3693], ["O", "1a", 0.5031, 0, 0.9112], ["O", "1a", 0.5293, 0, 0.263], ["O", "1a", 0.5608, 0, 0.1445], ["O", "1a", 0.5501, 0, 0.025], ["O", "1a", 0.7076, 0, 0.5845], ["O", "1a", 0.7249, 0, 0.7101], ["O", "1a", 0.7323, 0, 0.458], ["O", "1a", 0.7873, 0, 0.8357], ["O", "1a", 0.8133, 0, 0.3318], ["O", "1a", 0.8335, 0, 0.9598], ["O", "1a", 0.8603, 0, 0.2063], ["O", "1a", 0.8696, 0, 0.0831], ["O", "1b", 0.0024, 0.5, 0.4827], ["O", "1b", 0.0105, 0.5, 0.7289], ["O", "1b", 0.0709, 0.5, 0.8525], ["O", "1b", 0.0519, 0.5, 0.3571], ["O", "1b", 0.1248, 0.5, 0.9777], ["O", "1b", 0.131, 0.5, 0.2307], ["O", "1b", 0.1512, 0.5, 0.104], ["O", "1b", 0.2999, 0.5, 0.545], ["O", "1b", 0.3041, 0.5, 0.6652], ["O", "1b", 0.3418, 0.5, 0.7831], ["O", "1b", 0.3346, 0.5, 0.4264], ["O", "1b", 0.4946, 0.5, 0.3201], ["O", "1b", 0.5311, 0.5, 0.9667], ["O", "1b", 0.5509, 0.5, 0.2042], ["O", "1b", 0.5603, 0.5, 0.0846], ["O", "1b", 0.7116, 0.5, 0.6473], ["O", "1b", 0.7131, 0.5, 0.5216], ["O", "1b", 0.7476, 0.5, 0.7731], ["O", "1b", 0.7591, 0.5, 0.3943], ["O", "1b", 0.8063, 0.5, 0.8979], ["O", "1b", 0.8297, 0.5, 0.2682], ["O", "1b", 0.8591, 0.5, 0.0215], ["O", "1b", 0.8704, 0.5, 0.1447], ["O", "1b", 0.9885, 0.5, 0.6059], ["O", "2c", 0, 0.1662, 0.6061], ["O", "2c", 0.0018, 0.334, 0.5447], ["O", "2c", 0.0067, 0.3337, 0.6674], ["O", "2c", 0.0134, 0.1656, 0.4833], ["O", "2c", 0.0222, 0.1664, 0.7288], ["O", "2c", 0.0361, 0.3358, 0.4217], ["O", "2c", 0.047, 0.3338, 0.79], ["O", "2c", 0.0862, 0.1732, 0.3586], ["O", "2c", 0.0924, 0.1674, 0.8534], ["O", "2c", 0.0913, 0.3309, 0.9153], ["O", "2c", 0.0946, 0.3332, 0.2944], ["O", "2c", 0.1237, 0.1669, 0.9783], ["O", "2c", 0.1325, 0.1691, 0.2307], ["O", "2c", 0.1439, 0.3321, 0.0414], ["O", "2c", 0.1482, 0.3317, 0.1673], ["O", "2c", 0.1513, 0.1681, 0.1043], ["O", "2c", 0.2989, 0.2587, 0.5782], ["O", "2c", 0.3016, 0.242, 0.6381], ["O", "2c", 0.305, 0.2402, 0.5185], ["O", "2c", 0.3127, 0.2583, 0.6981], ["O", "2c", 0.3202, 0.2607, 0.4592], ["O", "2c", 0.3326, 0.2397, 0.7581], ["O", "2c", 0.3611, 0.2668, 0.8179], ["O", "2c", 0.349, 0.2407, 0.4006], ["O", "2c", 0.4394, 0.2213, 0.8748], ["O", "2c", 0.433, 0.2496, 0.3446], ["O", "2c", 0.5135, 0.2674, 0.9317], ["O", "2c", 0.5154, 0.2599, 0.2886], ["O", "2c", 0.5385, 0.2388, 0.9914], ["O", "2c", 0.543, 0.2388, 0.23], ["O", "2c", 0.5543, 0.2594, 0.0513], ["O", "2c", 0.5565, 0.2603, 0.1707], ["O", "2c", 0.5604, 0.2406, 0.1111], ["O", "2c", 0.7077, 0.3319, 0.5842], ["O", "2c", 0.7114, 0.1679, 0.6469], ["O", "2c", 0.7132, 0.1684, 0.5213], ["O", "2c", 0.7241, 0.3323, 0.7096], ["O", "2c", 0.7307, 0.3308, 0.4581], ["O", "2c", 0.7488, 0.1668, 0.7726], ["O", "2c", 0.7703, 0.1668, 0.3945], ["O", "2c", 0.7851, 0.3309, 0.8354], ["O", "2c", 0.7847, 0.1674, 0.8969], ["O", "2c", 0.7791, 0.3269, 0.3304], ["O", "2c", 0.8262, 0.3338, 0.9603], ["O", "2c", 0.8279, 0.1643, 0.2673], ["O", "2c", 0.8471, 0.1663, 0.0215], ["O", "2c", 0.8492, 0.3344, 0.2057], ["O", "2c", 0.8589, 0.166, 0.1443], ["O", "2c", 0.858, 0.3338, 0.0829]], "relaxed_in": "PBE0", "starting_structure": "a measured one from the Crystallography Open Database"}, "notes_on_the_results": {"notes": ["There are no elastic constants in PBE0. The strained cells are first relaxed in r²SCAN, from PBE0's structure. There a strain of about 1% moves atoms by up to 0.17 Å, too far for the stresses to be taken as linear in it. So in that functional, and at that lattice, the crystal is very soft along that motion, or unstable. Atoms of the site O75 move furthest, one of them roughly along [1−20], under the strain ε₂ = −1%, ε₄ = +1.5% (x along a and y in the plane of a and b)."]}, "run_times": {"this_calculation": ["r²SCAN relaxation in a fixed cell for the elastic constants, 9 runs (291 atoms, 12 k-points): from 13 min (7 steps) to 37 min (8 steps) on 16 vCPUs, summing to 3.3 h."]}}